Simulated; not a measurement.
{"what": "The passage of one B atom through monolayer 1H-WSe₂ with two Se vacancies, one in each face and as close as they can be.", "series": ["Non-metal atoms through monolayer 1H-WSe₂ with two Se vacancies, one in each face and as close as they can be (the atom changes)", "B atoms through openings in monolayer 1H-WSe₂ (the opening changes)", "B atoms through sheets with two chalcogen vacancies, one in each face and as close as they can be (the sheet changes)"], "method": "Plane-wave PAW DFT in VASP 6.6.1, with Gaussian smearing of 0.01 eV, and a correction of the energy for the cell's dipole. Structures, and every value that names no other method, are from r²SCAN+rVV10 on Γ alone, at its own lattice constant. Structures, paths and vibrations are on quicker settings (450 eV, coarser grids and softer datasets), and the values under energies are single points at 500 eV. At each minimum and top the next lower total moment was tried too. So was the next higher, if the free guest and the empty sheet have that much, if moments were opposed, or if the gap for turning a spin was under 1.2 eV. Where a low-lying state had two or more unpaired electrons on separate atoms, one start with those opposed was tried as well. The values of HSE06+D3(BJ), rev-vdW-DF2, RPBE+D3(0) are single points at those structures, from r²SCAN+rVV10's lowest spin state and any of another total within 0.4 eV, and not their own minima or saddles. D3 is added by the library dftd3, with no three-body term. Each value under energies includes the change that r²SCAN+rVV10 gave on a shifted 2×2 k-mesh. The periodic cell is neutral, with one guest, and the sheet free-standing, with no substrate or field. Spin is collinear, with no spin–orbit coupling. Energies are static, with no zero-point or thermal terms, except where they say so.", "search": "The learned potential PET-MAD-S 1.6 proposed the structures: it dropped the atom on up to ten spots of each face (or of one, where they're alike) and put it at 16 random places in the sheet, all within 2.5 Å of the defect's middle, and relaxed 1 way through, of which 1 had its minima relaxed in DFT. The minima and tops given here were then relaxed in r²SCAN+rVV10, with every atom free and the cell fixed, by our own optimiser. A hop's images were roughly relaxed across it, each with a spring to its proposed place, and its saddle was then converged with no spring. A saddle's order was tested only in the guest's own vibrations. The atom was also dropped into the widest channel in r²SCAN+rVV10 itself, and straight over the potential's best landing if that lay within the sheet and no other drop had reached it. The path is the lowest over all those hops, which may be joined through copies by symmetry. Hops that looked far lower than the highest weren't climbed. No path was tried on which the atom stays behind in place of one of the sheet's, or carries one away, so a lower route may exist.", "lab_check": "This kind missed its only measured barrier: r²SCAN+rVV10 gives 4.2 eV for H through flat graphene, four times the 1.0 eV that one lab infers for it (Sun et al., arXiv:1912.09220), perhaps of another process. H's binding to graphene is within 3% of a value inferred from its lifetime on graphite, and Si's bond in graphene's vacancy within 4% of its imaged length. Six of seven observed sites or moments are right. The exception is H on h-BN, which is seen on B in a thin film, and here rests unbonded. Nothing is checked for the chalcogenides, or for a barrier at a defect.", "known_errors": "The search can miss a lower path or minimum. Two random cases that were searched again, harder and from another seed, gave the same within 1 meV, which is too few to say how often. The cell's size is still untested for atoms. The other functionals are at the main one's lattice constant, so part of their spread is strain. In graphene and h-BN, RPBE gains about 0.8 eV for each Å by which the sheet's bonds lengthen in all, which can be most of a low barrier, and rev-vdW-DF2 a third of that. ", "definitions": "A minimum counts if the guest has pulled none of the sheet's atoms from its place and lies within 3.3 Å of the defect's axis, or else only where no other was found. A landing is the lowest such one that an atom dropped from that side relaxed into, which can lie within the sheet, or any lower one on the paths at over 2.2 Å from the middle on that side, if the way from there has the same top. A barrier is the path's top over that landing, so it leaves out the energy to get away again afterwards. The binding energy is the free atom's and the empty sheet's, less that of the deepest minimum that counts, which needn't lie on the path. A height is over the sheet's middle plane, as that lies about the atom.", "empty_sheet": {"cell": "W27Se52", "lattice_constant_A": 3.304, "faces_are_alike": true, "widest_straight_channel_radius_to_the_nuclei_A": 1.79, "cell_moment_muB": 0, "gap_between_the_cells_levels_at_Γ_eV": {"r²SCAN+rVV10": 1.29, "HSE06+D3(BJ)": 1.69}, "about": "It was relaxed from the lowest form that an earlier search, in our DFT code, had found from starts near the plain cut. One whose atoms have hopped to other sites could be lower.", "largest_move_as_the_opening_relaxed_A": 0.29}, "free_atom_moment_muB": {"r²SCAN+rVV10": 1.0, "HSE06+D3(BJ)": 1.0, "rev-vdW-DF2": 1.0, "RPBE+D3(0)": 1.0}, "outcome": "In r²SCAN+rVV10 the top lies 5.3 eV under the free atom, so the barrier and any rate are only those of moving between two bound sites, and not of getting free. In r²SCAN+rVV10 the opening holds the atom 3.7 eV more tightly than the perfect sheet's face does, so getting away costs more than passing.", "energies": {"barrier_from_above_eV": {"r²SCAN+rVV10": 0.45, "HSE06+D3(BJ)": 0.49, "rev-vdW-DF2": 0.51, "RPBE+D3(0)": 0.54}, "binding_energy_eV": {"r²SCAN+rVV10": 5.73, "HSE06+D3(BJ)": 6.01, "rev-vdW-DF2": 5.51, "RPBE+D3(0)": 5.34}, "top_over_the_free_atom_eV": {"r²SCAN+rVV10": -5.28, "HSE06+D3(BJ)": -5.53, "rev-vdW-DF2": -5.0, "RPBE+D3(0)": -4.8}, "deepest_minimum_over_an_adatom_on_the_perfect_sheet_eV": {"r²SCAN+rVV10": -3.68, "HSE06+D3(BJ)": -3.94, "rev-vdW-DF2": -3.41, "RPBE+D3(0)": -3.25}, "top_over_an_adatom_on_the_perfect_sheet_eV": {"r²SCAN+rVV10": -3.23, "HSE06+D3(BJ)": -3.45, "rev-vdW-DF2": -2.9, "RPBE+D3(0)": -2.71}}, "agreement": {"barrier_from_above": "The 4 functionals span 0.090 eV (20% of r²SCAN+rVV10's value), and agree on the sign.", "binding_energy": "The 4 functionals span 0.67 eV (12% of r²SCAN+rVV10's value), and agree on the sign.", "top_over_the_free_atom": "The 4 functionals span 0.73 eV (14% of r²SCAN+rVV10's value), and agree on the sign."}, "the_guest's_vibrations_per_cm": {"about": "Harmonic, and negative where imaginary. The sheet is held still, so the top's lowest, which is taken as the one along the path, can be real. Those under about 100, or 200 for H, are within the noise.", "at_the_landing_from_above": [468, 506, 740], "at_the_top": [-302, 701, 835]}, "what_zero_point_energy_would_add_to_the_barrier_eV": -0.01, "rates": {"about": "Passages a second of an atom at the upper landing, by harmonic transition-state theory with no tunnelling: the prefactor times exp(−barrier/kT). The prefactor has only the guest's own vibrations and zero-point energy, with the sheet held still and soft or imaginary modes taken as at least 50 cm⁻¹, so it's rough, by a factor of ten or more. It leaves out getting away on the far side, and the atom's leaving, pairing or etching the sheet by easier ways.", "at_25_C": {"log10_of_the_prefactor_per_s": 12.9, "log10_of_the_rate_per_s": {"r²SCAN+rVV10": 5.3, "HSE06+D3(BJ)": 4.6, "rev-vdW-DF2": 4.3, "RPBE+D3(0)": 3.8}, "spread_in_decades": 1.5}, "at_400_C": {"log10_of_the_prefactor_per_s": 12.9, "log10_of_the_rate_per_s": {"r²SCAN+rVV10": 9.6, "HSE06+D3(BJ)": 9.3, "rev-vdW-DF2": 9.1, "RPBE+D3(0)": 8.9}, "spread_in_decades": 0.7}}, "landing_from_above": {"height_A": 0.8, "nearest_neighbours_A": {"W": [2.02, 2.06, 2.09]}, "moment_in_the_guest's_paw_sphere_muB": 0.05, "guest_bader_charge_e": -0.64, "largest_move_of_a_sheet_atom_A": 0.33, "sheet_bonds_opened": ["W–W from 2.80 to 3.32 Å", "W–W from 2.80 to 3.37 Å"], "cell_moment_muB": {"r²SCAN+rVV10": 1.0, "HSE06+D3(BJ)": 1.0, "rev-vdW-DF2": 1.0, "RPBE+D3(0)": 1.0}, "gap_between_the_cells_levels_at_Γ_eV": {"r²SCAN+rVV10": 0.36, "HSE06+D3(BJ)": 0.69}}, "top_of_the_path": {"height_A": 0.0, "nearest_neighbours_A": {"W": [2.0, 2.02, 2.03]}, "moment_in_the_guest's_paw_sphere_muB": 0.04, "guest_bader_charge_e": -0.72, "largest_move_of_a_sheet_atom_A": 0.45, "sheet_bonds_opened": ["W–W from 2.80 to 3.36 Å", "W–W from 2.80 to 3.51 Å", "W–W from 2.80 to 3.59 Å"], "cell_moment_muB": {"r²SCAN+rVV10": 1.0, "HSE06+D3(BJ)": 1.0, "rev-vdW-DF2": 1.0, "RPBE+D3(0)": 1.0}, "gap_between_the_cells_levels_at_Γ_eV": {"r²SCAN+rVV10": 0.34, "HSE06+D3(BJ)": 0.7}, "energy_of_deforming_the_sheet_alone_eV": 2.19}, "path": {"about": "From above to below, in r²SCAN+rVV10 on the quicker settings and the coarser mesh. Energies count from the landing from above, and the images' include the smearing's entropy. Images are only roughly relaxed, on springs, and can lie a few per cent over a saddle. Of two humps in a hop that mirror each other only one was climbed.", "steps": [{"minimum_eV": 0.0, "height_A": 0.8, "nearest_neighbours_A": {"W": [2.02, 2.06, 2.09]}}, {"hop": "climbed", "top_eV": 0.47, "images_height_A": [0.8, 0.41, 0.0, -0.41, -0.81], "images_eV": [0.0, 0.21, 0.47, 0.21, 0.0], "images_cell_moment_muB": [1.0, 1.0, 1.0, 1.0, 1.0]}, {"minimum_eV": 0.0, "height_A": -0.8, "nearest_neighbours_A": {"W": [2.02, 2.06, 2.09]}}], "crosses_this_far_from_the_axis_A": 0.1}, "structures": {"about": "Cartesian positions in Å, from r²SCAN+rVV10, of the guest and then of 24 of the sheet's atoms about its way.", "cell": [[14.869, 8.585, 0.0], [-14.869, 8.585, 0.0], [0.0, 0.0, 17.0]], "empty": ["W 3.25 -1.88 0.00", "W 1.40 0.81 0.00", "Se 3.16 0.02 1.65", "Se 3.16 0.02 -1.65", "W 4.90 0.95 0.00", "W -1.40 0.81 0.00", "W -3.28 3.76 0.00", "Se -1.60 2.73 1.65", "Se -1.60 2.73 -1.65", "W 0.00 3.75 0.00", "Se 1.60 2.73 1.65", "Se 1.60 2.73 -1.65", "W 3.28 3.76 0.00", "W -1.62 -4.72 0.00", "W -3.25 -1.88 0.00", "Se -1.56 -2.75 1.65", "Se -1.56 -2.75 -1.65", "W 1.62 -4.72 0.00", "W 0.00 -1.62 0.00", "Se 1.56 -2.75 1.65", "Se 1.56 -2.75 -1.65", "W -4.90 0.95 0.00", "Se -3.16 0.02 1.65", "Se -3.16 0.02 -1.65"], "landing_from_above": ["B -0.03 -0.08 0.82", "W 3.27 -1.91 0.01", "W 1.58 0.99 0.04", "Se 3.23 0.01 1.67", "Se 3.21 0.00 -1.64", "W 4.92 0.94 0.00", "W -1.59 1.01 0.04", "W -3.29 3.81 -0.01", "Se -1.65 2.85 1.70", "Se -1.62 2.85 -1.69", "W -0.01 3.78 0.01", "Se 1.63 2.83 1.69", "Se 1.62 2.83 -1.67", "W 3.28 3.81 0.00", "W -1.65 -4.76 -0.01", "W -3.27 -1.90 0.01", "Se -1.61 -2.85 1.68", "Se -1.63 -2.83 -1.67", "W 1.66 -4.77 -0.01", "W 0.02 -1.94 0.02", "Se 1.62 -2.86 1.69", "Se 1.65 -2.84 -1.68", "W -4.93 0.95 0.00", "Se -3.23 0.02 1.67", "Se -3.21 0.01 -1.64"], "top_of_the_path": ["B -0.03 -0.06 0.00", "W 3.26 -1.93 0.00", "W 1.67 1.05 0.00", "Se 3.24 0.01 1.66", "Se 3.24 0.00 -1.66", "W 4.95 0.93 0.00", "W -1.69 1.09 0.00", "W -3.30 3.85 0.00", "Se -1.66 2.89 1.70", "Se -1.66 2.89 -1.71", "W -0.01 3.80 0.00", "Se 1.64 2.87 1.69", "Se 1.64 2.87 -1.69", "W 3.28 3.84 0.00", "W -1.67 -4.79 0.00", "W -3.26 -1.91 0.00", "Se -1.62 -2.87 1.68", "Se -1.62 -2.87 -1.69", "W 1.68 -4.80 0.00", "W 0.03 -2.06 0.00", "Se 1.65 -2.89 1.70", "Se 1.65 -2.89 -1.70", "W -4.95 0.94 0.00", "Se -3.24 0.02 1.66", "Se -3.25 0.02 -1.66"]}, "run_times": ["r²SCAN+rVV10 relaxations of the perfect sheet's unit in VASP, at eight lattice constants (3 atoms): 619 s on 32 vCPUs (AMD EPYC).", "r²SCAN+rVV10 relaxation in VASP, with any trials of other spin states, 6 runs (79 to 80 atoms): 591 to 14,160 s each on 32 vCPUs (AMD EPYC, Intel Xeon).", "a search for resting places and paths, by the learned potential PET-MAD-S 1.6 (80 atoms): 189 s on 8 vCPUs (AMD EPYC).", "r²SCAN+rVV10 relaxation of one image across its path, in VASP, 6 runs (80 atoms): 2,674 to 6,764 s each on 16 vCPUs (AMD EPYC, Intel Xeon).", "r²SCAN+rVV10 search for a saddle in VASP, with the guest's vibrations and any trials of other spin states there, 2 runs (80 atoms): 3,881 to 4,641 s each on 32 vCPUs (AMD EPYC, Intel Xeon).", "single points in VASP, with any trials of other spin states, by r²SCAN+rVV10, rev-vdW-DF2, RPBE+D3(0), 4 runs (1 to 80 atoms): 1,278 to 14,343 s each on 16 vCPUs (AMD EPYC, Intel Xeon).", "single points in VASP, with any trials of other spin states, by r²SCAN+rVV10, HSE06+D3(BJ), 3 runs (79 to 80 atoms): 3,016 to 9,152 s each on 32 vCPUs (AMD EPYC).", "single points in VASP, with any trials of other spin states, by r²SCAN+rVV10 (79 atoms): 4,401 s on 16 vCPUs (Intel Xeon).", "the guest's vibrations by finite differences, in r²SCAN+rVV10, in VASP (80 atoms): 3,309 s on 16 vCPUs (Intel Xeon).", "single points of the free guest in VASP, with no result as it ran out of memory: 790 s on 8 vCPUs (AMD EPYC).", "single points in VASP, with any trials of other spin states, by r²SCAN+rVV10, HSE06+D3(BJ) (1 atoms): 828 s on 8 vCPUs (AMD EPYC).", "single points in VASP, with any trials of other spin states, by r²SCAN+rVV10 (1 atoms): 112 s on 8 vCPUs (AMD EPYC)."]}